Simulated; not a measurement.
{"formula": "Ca6CuAu3", "space_group": "P2_1/m", "property": "plasma frequency and Fermi velocity", "method": {"name": "r²SCAN", "program": "The DFT code and BoltzTraP2 26.3.1", "known_error": "In our tests on 28 metals, its plasma frequencies missed the measured ones by 13% in the median and were mostly too high, most of all in the magnets Fe and FeSn, at 1.7 and 2.6 times the measured."}, "notes": ["BoltzTraP2 interpolated the bands from 2040 irreducible k-points. The sums over the Fermi surface are at 300 K, without spin–orbit coupling. The plasma frequency is Drude's, unscreened. All electrons are taken to have one mean free path λ, which isn't calculated. Correlations that make electrons heavier are left out."], "values": {"plasma_frequency_eV": 2.56, "rms_fermi_velocity_1e5_m_per_s": 3.21, "resistivity_times_mean_free_path_1e-16_ohm_m2": 26.2, "lowest_plasma_frequency_eV": 2.34, "highest_plasma_frequency_eV": 2.86, "resistivity_times_mean_free_path_along_best_axis_1e-16_ohm_m2": 20.7, "resistivity_times_mean_free_path_along_worst_axis_1e-16_ohm_m2": 31.7}, "structure": {"cell": {"a": 10.879, "b": 4.275, "c": 13.161, "beta": 110.8}, "sites": [["Ca", "2e", 0.0244, 0.25, 0.3884], ["Ca", "2e", 0.0722, 0.25, 0.9073], ["Ca", "2e", 0.3994, 0.25, 0.5779], ["Ca", "2e", 0.6565, 0.25, 0.9], ["Ca", "2e", 0.6606, 0.25, 0.2041], ["Ca", "2e", 0.7472, 0.25, 0.6742], ["Cu", "2e", 0.4141, 0.25, 0.2806], ["Au", "2e", 0.1514, 0.25, 0.16], ["Au", "2e", 0.3976, 0.25, 0.9633], ["Au", "2e", 0.8021, 0.25, 0.465]], "relaxed_in": "r²SCAN", "starting_structure": "a calculated one from the Alexandria database"}, "ground_state": {"method": "r²SCAN", "program": "dft", "energy_above_hull_meV_per_atom": 85, "magnetic_order": "none"}, "notes_on_the_results": {"notes": ["The plasma frequency is 2.86 eV along b, 2.46 at 9° from the normal to the ab plane and 2.34 at 9° from a, with a root mean square of 2.56. On their own k-mesh, these sums have 0.70 states per eV and atom at the Fermi level.", "The resistivity times λ is 20.7 × 10⁻¹⁶ Ω m² along b, 28.6 at 6° from the normal to the ab plane and 31.7 at 6° from a, with a harmonic mean of 26.2."]}, "run_times": {"this_property": ["r²SCAN single point with band energies, 11 runs (20 atoms, 84 k-points): from 52 s (bands at 105 k-points) to 5.8 min (bands at 756 k-points) on 16 vCPUs (Intel Xeon), summing to 19 min.", "BoltzTraP2, band interpolation and Boltzmann transport, 5 runs (20 atoms, 10 bands): from 3 s (270 irreducible k-points) to 24 s (2,040 irreducible k-points) on 4 vCPUs (AMD EPYC), summing to 41 s.", "Together these used 5.2 vCPU-hours."]}}